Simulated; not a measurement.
{"formula": "La2Pd3CuSi4", "space_group": "P-4m2", "property": "orbital make-up of the electronic states", "method": {"name": "r²SCAN, with Löwdin's projections of the states", "program": "our DFT code", "known_error": "In our tests on 61 crystals, our DFT code and VASP agreed within 0.05 eV on a centre and 1 point on a share nine times in ten, but another choice of orbitals often changes a share by 10 to 60% of itself, and typically moves a centre by 0.1 eV, or by 0.3 for an early metal's d and 0.7 for a metal's p."}, "notes": ["Our DFT code projects the states on free atoms' orbitals, made orthogonal by Löwdin's method, and our own script averages over energy, so counts and shares are approximate.", "A shell's centre is the mean energy of the middle 80% of its filled states, over all its element's atoms, and its marks are the means around their 10% and 90% points. Its count includes its share of the bonds, so a formally empty shell has one too.", "Energies are from the Fermi level, and states are counted down to −12 eV, or −17 for La 5d and Si 3p. A shell may have gaps between its marks, so its centre is a mean and needn't be a level. Weight in a distant band can pull a mark far out, and the centre too.", "Densities of states are of both spins, and are converged to about 5%, except beside narrow peaks and in dips. Those at the Fermi level are averaged over about 0.1 eV, so beside a steep edge they take in its tail.", "The rest of the states lies in shells that aren't named, such as most elements' outer s, or in no orbital, as between the atoms. Most metals' empty p shells aren't projected on, so their neighbours' counts and shares take in part of that weight.", "The d shell of La is wide enough to take in part of the neighbours' states, so its weight in the filled states and at the Fermi level can be too high.", "The f shell of La is empty in the free atom, so its count is mixed in from other states, and its weight in the filled states and at the Fermi level depends much on the projection."], "values": {"filled_shells": {"La 5d": {"electrons_per_atom": 2.3, "centre_eV": -2.61, "lower_mark_eV": -7.7, "upper_mark_eV": -0.3}, "La 4f": {"electrons_per_atom": 0.2, "centre_eV": -2.01, "lower_mark_eV": -5.6, "upper_mark_eV": -0.2}, "Pd 4d": {"electrons_per_atom": 9.2, "centre_eV": -4.07, "lower_mark_eV": -5.8, "upper_mark_eV": -2.2}, "Cu 3d": {"electrons_per_atom": 9.7, "centre_eV": -3.26, "lower_mark_eV": -4.2, "upper_mark_eV": -2.3}, "Si 3p": {"electrons_per_atom": 2.9, "centre_eV": -3.18, "lower_mark_eV": -6.6, "upper_mark_eV": -0.6}}, "states_at_the_fermi_level_per_eV_per_atom": 0.38, "mean_states_per_eV_per_atom_in_ranges_from_the_fermi_level": {"−1.5 to 0 eV": 0.58, "−0.3 to 0 eV": 0.46, "0 to 0.3 eV": 0.38, "0 to 1.5 eV": 0.32}, "shares_at_the_fermi_level_percent": {"Si 3p": 37, "La 5d": 31, "Pd 4d": 14, "La 4f": 4, "Cu 3d": 3, "the rest": 10}, "states_at_the_fermi_level_per_eV_per_atom_of_its_element": {"La 5d": 0.59, "La 4f": 0.081, "Pd 4d": 0.18, "Cu 3d": 0.13, "Si 3p": 0.36}}, "structure": {"cell": {"a": 4.258, "c": 9.986}, "sites": [["La", "2g", 0, 0.5, 0.25], ["Pd", "1a", 0, 0, 0], ["Pd", "2g", 0, 0.5, 0.621], ["Cu", "1b", 0.5, 0.5, 0], ["Si", "1c", 0.5, 0.5, 0.5], ["Si", "1d", 0, 0, 0.5], ["Si", "2g", 0, 0.5, 0.8725]], "relaxed_in": "r²SCAN", "starting_structure": "a calculated one from the Alexandria database"}, "ground_state": {"method": "r²SCAN", "program": "our DFT code", "energy_above_hull_meV_per_atom": 31, "magnetic_order": "none"}, "notes_on_the_results": {"notes": ["Within 1.5 eV of the Fermi level the density of states, per eV and atom and averaged over about 0.1 eV, is highest (0.72) at −1.15 eV. Within 1.5 eV of the Fermi level it is lowest (0.20) at +1.35 eV."]}, "run_times": {"this_property": ["Our DFT code, r²SCAN single point with density of states (10 atoms, 256 k-points, 1,792-point k-mesh for the density of states): 31 s on 16 vCPUs (AMD EPYC)."]}}